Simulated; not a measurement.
{"formula": "NaHoCdCl6", "space_group": "P-31c", "property": "relaxed structure and formation energy", "method": {"name": "r²SCAN+rVV10", "program": "our DFT code"}, "notes": ["A learned potential took the relaxation's first steps, and DFT finished it. No distortion of lower symmetry was looked for, except any that an order of spins or orbitals brings, so the crystal may be unstable against one.", "The hull is built from a list of measured and predicted phases of these elements, in the same method. Most of those were relaxed by a learned potential and then loosely by DFT, which in a few left the potential's cell as it was.", "The formation energy is relative to bcc Na, hcp Ho (taken without spin, though weak 5d moments would lower that metal by about 20 meV per atom in r²SCAN with 4f frozen), hcp Cd and Cl₂ molecules.", "Our list of phases has no other structure of this formula, so none was compared.", "Ho is calculated as trivalent, with its 4f electrons held in the core, so their moment and levels are left out. Its PAW file is pslibrary's, regenerated with an added f projector that was set by agreement with VASP.", "Holding 4f in the core leaves false steps in formation energy from one lanthanide to the next. The energy above the hull mostly cancels these steps. A frozen 4f shell overstates the lanthanides' contraction. In our r²SCAN tests against measured cells, insulators' volumes were typically 2% too large with Pr or Nd and 1 to 2% too small with Dy to Tm, against 0.5% too large with Y, La or Lu.", "The gap in r²SCAN+rVV10 is usually too narrow, but the 4f levels that are left out, above all Pr's and Tb's, can really lie inside a wide gap, and make the real one narrower still."], "values": {"formation_energy_eV_per_atom": -2.153, "energy_above_hull_meV_per_atom": 6, "band_gap_eV": 4.94, "gap_is_direct": true, "least_direct_gap_eV": 4.94, "density_g_per_cm3": 3.65, "volume_Å3_per_atom": 25.94, "magnetic_order_without_4f_moments": "none", "dimensions_of_bonding": 3, "is_polar": false, "nearest_neighbours_Å": {"Ho–Cl": 2.62, "Cd–Cl": 2.63, "Na–Cl": 2.8}, "neighbours": {"Na": "6 Cl at 2.80 Å [NaCl₆ octahedron]", "Ho": "6 Cl at 2.62 Å [HoCl₆ octahedron]", "Cd": "6 Cl at 2.63 Å [CdCl₆ octahedron, angles 86 to 92°]", "Cl": "1 Ho at 2.62 Å, 1 Cd at 2.63 Å and 1 Na at 2.80 Å"}, "shortest_distances_of_other_pairs_Å": {"Ho–Cd": 3.85}, "lowest_mixture_of_other_formulas": [{"formula": "NaHoCl4", "space_group": "P-1", "share_of_atoms": 0.667, "formation_energy_eV_per_atom": -2.524, "structure_is_from": "the Materials Project"}, {"formula": "CdCl2", "space_group": "R-3m", "share_of_atoms": 0.333, "formation_energy_eV_per_atom": -1.429, "structure_is_from": "the Materials Project"}], "energy_above_that_mixture_meV_per_atom": 6}, "structure": {"cell": {"a": 6.674, "c": 12.105}, "sites": [["Na", "2b", 0, 0, 0], ["Ho", "2c", "1/3", "2/3", 0.25], ["Cd", "2d", "2/3", "1/3", 0.25], ["Cl", "12i", 0.0009, 0.3502, 0.1279]], "relaxed_in": "r²SCAN+rVV10", "before_relaxation": {"source": "a calculated one from the Alexandria database", "space_group": "P-31c", "cell": {"a": 6.8, "c": 12.602}, "sites": [["Na", "2b", 0, 0, 0], ["Ho", "2c", "1/3", "2/3", 0.25], ["Cd", "2d", "2/3", "1/3", 0.25], ["Cl", "12i", 0.0033, 0.3557, 0.1314]]}}, "notes_on_the_results": {"notes": ["Through its 6 Cl, Na shares corners with 6 Ho and 6 Cd. Through its 6 Cl, Ho shares edges with 3 Cd, and corners with 6 Na. Through its 6 Cl, Cd shares edges with 3 Ho, and corners with 6 Na.", "No moments survive from a start with parallel spins.", "The band gap is direct, at Γ."], "on_the_method": {"known_error": "On compounds with a large volume per atom in our tests, it missed measured formation enthalpies by 0.06 eV per atom and volumes by 1.7% on average. Its competing phases and elements may have used any of our builds. Put on one zero, their energies agreed within 0.13 meV per atom in nine of ten, but about one magnetic run in fifty ended in another state."}}, "run_times": {"relaxation_and_ground_state": ["The learned potential PET-OMat, first guess at the structure, which DFT may not use (18 atoms): 8 s on 4 vCPUs (AMD EPYC).", "Our DFT code, r²SCAN+rVV10 single point (18 atoms, 32 k-points, spin-polarised): 35 s on 4 vCPUs (Intel Xeon).", "Our DFT code, r²SCAN+rVV10 single point (18 atoms, 108 k-points): 12 s on 16 vCPUs (Intel Xeon).", "Our DFT code, r²SCAN+rVV10 relaxation (18 atoms, 32 k-points, 5 steps): 16 s on 16 vCPUs (Intel Xeon).", "Our DFT code, r²SCAN+rVV10 single point with band energies, 2 runs (18 atoms, 32 k-points): 5 s (bands at 24 k-points) and 10 s (bands at 15 k-points) on 16 vCPUs.", "Together these used 14 vCPU-minutes."]}}